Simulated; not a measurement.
{"material": "ZrN on GaN(000-1)", "family": "contacts to nitride semiconductors", "design": {"semiconductor": "GaN", "face": "(000-1)", "contact": "ZrN"}, "name": "ZrN on GaN(000-1)", "semiconductor": "GaN", "semiconductor_face": "(000-1)", "contact": "ZrN", "contact_structure": "rock salt", "contact_space_group": "Fm-3m", "spin": "none, so any magnetic order is left out", "terminating_element": null, "segregated_element": null, "method": "Periodic cells of alternating semiconductor and contact, each with two interfaces and its own orientation of the contact, which takes the strain. The learned potential PET-MAD chose each cell's endings and arrangement. Our DFT code then relaxed all but the semiconductor's middle in r²SCAN (PAW, 480 eV). A barrier joins r²SCAN's Fermi level to the bulk's HSE06 band edges through the electrostatic potential in that middle, with spin–orbit coupling in the valence edge. It is the named face's, and the interface energy is the mean of that face's and the opposite one's. The interface energy is against the bulk semiconductor and the strained contact, whose strain energy is the learned potential's, at the chemical potentials given, and against the pure element for any added atoms. A relaxation has settled once its forces are under 0.12 eV/Å and the next step promises under 0.03 eV, or once they are under 0.35 eV/Å and two steps have gained under 0.03 eV.", "check_against_measurements": {"summary": "This method failed its comparison with measurements on such contacts. Against published electron barriers of 13 contacts on GaN and AlN, it was 1.16 eV off (root mean square), though studies of n-type and p-type layers differ by more than that among themselves. Within one study, the difference between two contacts was 1.00 eV off, which is worse than the 0.42 eV of predicting none. AlGaN₂, BN, most compounds and interface energies are unchecked. That comparison came before the search was made to favour stoichiometric faces, and a rerun of most of its cases was still worse than predicting none. The calculated gaps of GaN and AlN are 3.15 and 5.61 eV, against a measured 3.43 (Liu et al., MRS Proceedings) and 6.02 (Physical Review B 82, 075208, 2010). So these values are this method's, and aren't known to be a real contact's.", "properties": {}}, "notes": ["with one cell, the barrier is that of the arrangement found, and another search could give a different one", "on this polar face the barrier is rough, as the potential's slope in the semiconductor's middle is followed in a straight line to the face", "every interface is clean and at 0 K; the search lets the outer 3 to 4 Å of each crystal mix, which for a reactive metal can take up most or all of the contact, as that may be only 11 Å thick", "the search is short and can miss the lowest arrangement, and the barriers have no image lowering or band bending", "the k-mesh is shifted to leave out the zone's centre, so states at a band's very edge aren't sampled; a negative barrier means that the Fermi level lies in the band, and its size is rough", "VASP supplied the band edges' small steps from the k-mesh to the true extrema, and the spin–orbit shift", "the search could add or remove outer atoms, so the element that meets the contact needn't be the one that usually ends this face"], "caution": "Some of these results are doubtful; see the notes after them.", "electron_barrier_eV": -0.25, "hole_barrier_eV": 3.4, "hse06_band_gap_eV": 3.15, "interface_energy_J_per_m2": 0.62, "values_are": "means over the cells", "cells_without_a_result": 0, "barrier_standard_error_eV": 0.27, "barrier_standard_error_is": "from the 0.27 eV by which such a contact's cells usually scatter", "chemical_potentials_against_the_elements_eV": {"Ga": -0.65, "N": -0.65, "Zr": -3.23}, "cells": [{"contact_face": "(111)", "contact_strains_percent": [-1.7, -1.7], "area_angstrom2": 26.4, "formula": "Ga27N42Zr14", "electron_barrier_eV": -0.25, "hole_barrier_eV": 3.4, "interface_energy_J_per_m2": 0.62, "rough_electron_barrier_at_the_opposite_face_eV": 1.19, "k_mesh": [6, 6, 1], "largest_force_eV_per_angstrom": 0.14, "relaxation_settled": true, "thickest_mixed_layer_angstrom": 0.0, "contact_atoms": 29, "contact_atoms_over_3.6_angstrom_from_the_semiconductors": 18, "structure_from_the_learned_potential": {"lattice_angstrom": [[4.783, 2.761, 0.0], [-4.783, 2.761, 0.0], [-1.596, -0.906, 36.809]], "species": ["N", "N", "N", "Zr", "Zr", "Zr", "N", "N", "N", "Ga", "Ga", "Ga", "N", "N", "N", "Ga", "Ga", "Ga", "N", "N", "N", "Ga", "Ga", "Ga", "N", "N", "N", "Ga", "Ga", "Ga", "N", "N", "N", "Ga", "Ga", "Ga", "N", "N", "N", "Ga", "Ga", "Ga", "N", "N", "N", "Ga", "Ga", "Ga", "N", "N", "N", "Ga", "Ga", "Ga", "N", "N", "N", "Ga", "Ga", "Ga", "N", "N", "N", "Zr", "Zr", "N", "N", "N", "Zr", "Zr", "Zr", "N", "N", "N", "Zr", "Zr", "Zr", "N", "N", "N", "Zr", "Zr", "Zr"], "cartesian_positions_angstrom": [[0.0, 3.675, -15.107], [3.19, 3.675, -15.107], [1.595, 0.913, -15.106], [0.004, 1.835, -13.691], [3.192, 1.835, -13.691], [1.598, 4.596, -13.691], [0.003, 5.515, -12.635], [-1.591, 2.754, -12.635], [1.597, 2.754, -12.635], [0.002, -0.004, -10.667], [-1.592, 2.757, -10.667], [1.596, 2.757, -10.667], [1.595, 0.916, -10.056], [0.001, 3.677, -10.056], [-1.594, 0.916, -10.056], [0.001, 3.678, -8.089], [1.594, 0.917, -8.089], [-1.594, 0.917, -8.089], [1.595, 2.757, -7.465], [4.782, 2.757, -7.465], [-1.594, 2.758, -7.465], [-1.594, 2.76, -5.504], [0.001, -0.001, -5.504], [1.595, 2.761, -5.504], [-3.188, 3.681, -4.874], [3.188, 3.68, -4.874], [-0.0, 3.681, -4.874], [-3.188, 3.682, -2.917], [3.188, 3.682, -2.917], [0.0, 3.682, -2.917], [-1.594, 2.761, -2.277], [0.0, 0.0, -2.277], [1.594, 2.761, -2.277], [-1.594, 2.761, -0.32], [0.0, 0.0, -0.32], [1.594, 2.761, -0.32], [-3.188, 3.682, 0.32], [3.188, 3.682, 0.32], [0.0, 3.682, 0.32], [-3.188, 3.682, 2.277], [3.188, 3.682, 2.277], [0.0, 3.682, 2.277], [-1.594, 2.761, 2.917], [0.0, 0.0, 2.917], [1.594, 2.761, 2.917], [-1.593, 2.764, 4.853], [0.001, 0.003, 4.853], [1.595, 2.764, 4.853], [-3.188, 3.684, 5.52], [3.188, 3.684, 5.519], [0.0, 3.685, 5.519], [-0.0, 3.692, 7.442], [3.182, 3.683, 7.442], [-3.183, 3.683, 7.442], [-1.582, 2.758, 8.115], [-0.001, 0.019, 8.115], [1.581, 2.758, 8.115], [0.001, 0.075, 10.022], [1.535, 2.733, 10.023], [-1.534, 2.734, 10.023], [0.0, 3.764, 10.786], [3.123, 3.65, 10.787], [-3.123, 3.65, 10.787], [3.19, 1.849, 12.408], [-3.188, 1.848, 12.409], [1.646, 2.796, 13.592], [0.0, 5.47, 13.592], [-1.647, 2.798, 13.594], [1.543, 0.956, 14.94], [-0.0, 3.631, 14.94], [-1.544, 0.955, 14.941], [0.001, 1.848, 16.337], [-3.187, 1.847, 16.28], [3.19, 1.847, 16.28], [-0.001, 0.008, 17.642], [1.593, 2.768, 17.642], [-1.594, 2.768, 17.643], [0.001, 3.688, 19.0], [1.595, 0.927, 19.0], [-1.594, 0.927, 19.001], [-0.001, 1.848, 20.32], [-3.19, 1.848, 20.319], [3.187, 1.848, 20.319]]}, "structure_relaxed_in_r2scan": {"lattice_angstrom": [[4.783, 2.761, 0.0], [-4.783, 2.761, 0.0], [-1.595, -0.905, 36.767]], "species": ["N", "N", "N", "Zr", "Zr", "Zr", "N", "N", "N", "Ga", "Ga", "Ga", "N", "N", "N", "Ga", "Ga", "Ga", "N", "N", "N", "Ga", "Ga", "Ga", "N", "N", "N", "Ga", "Ga", "Ga", "N", "N", "N", "Ga", "Ga", "Ga", "N", "N", "N", "Ga", "Ga", "Ga", "N", "N", "N", "Ga", "Ga", "Ga", "N", "N", "N", "Ga", "Ga", "Ga", "N", "N", "N", "Ga", "Ga", "Ga", "N", "N", "N", "Zr", "Zr", "N", "N", "N", "Zr", "Zr", "Zr", "N", "N", "N", "Zr", "Zr", "Zr", "N", "N", "N", "Zr", "Zr", "Zr"], "cartesian_positions_angstrom": [[-0.001, 3.684, -15.074], [3.19, 3.684, -15.074], [1.595, 0.918, -15.076], [0.001, 1.844, -13.709], [3.189, 1.844, -13.709], [1.595, 4.603, -13.695], [0.0, 5.523, -12.622], [-1.594, 2.762, -12.622], [1.595, 2.76, -12.621], [0.0, -0.001, -10.696], [-1.594, 2.76, -10.696], [1.594, 2.76, -10.695], [1.594, 0.919, -10.045], [0.0, 3.681, -10.046], [-1.594, 0.92, -10.046], [0.0, 3.681, -8.105], [1.594, 0.919, -8.105], [-1.594, 0.92, -8.105], [1.594, 2.76, -7.454], [4.783, 2.76, -7.453], [-1.594, 2.76, -7.453], [-1.594, 2.761, -5.511], [0.0, -0.001, -5.511], [1.594, 2.761, -5.511], [-3.188, 3.681, -4.861], [3.188, 3.681, -4.861], [0.0, 3.681, -4.861], [-3.188, 3.682, -2.917], [3.188, 3.682, -2.917], [0.0, 3.682, -2.917], [-1.594, 2.761, -2.277], [0.0, 0.0, -2.277], [1.594, 2.761, -2.277], [-1.594, 2.761, -0.32], [0.0, 0.0, -0.32], [1.594, 2.761, -0.32], [-3.188, 3.682, 0.32], [3.188, 3.682, 0.32], [0.0, 3.682, 0.32], [-3.188, 3.682, 2.277], [3.188, 3.682, 2.277], [0.0, 3.682, 2.277], [-1.594, 2.761, 2.917], [0.0, 0.0, 2.917], [1.594, 2.761, 2.917], [-1.593, 2.762, 4.866], [0.0, 0.002, 4.866], [1.594, 2.762, 4.866], [-3.186, 3.682, 5.509], [3.186, 3.682, 5.509], [0.0, 3.686, 5.509], [0.0, 3.69, 7.458], [3.184, 3.681, 7.458], [-3.184, 3.681, 7.458], [-1.584, 2.758, 8.097], [0.0, 0.014, 8.098], [1.584, 2.758, 8.097], [0.0, 0.067, 10.046], [1.538, 2.733, 10.045], [-1.538, 2.733, 10.045], [0.0, 3.757, 10.755], [3.126, 3.65, 10.756], [-3.126, 3.65, 10.756], [3.186, 1.845, 12.462], [-3.186, 1.845, 12.462], [1.635, 2.79, 13.634], [-0.0, 5.478, 13.635], [-1.635, 2.79, 13.634], [1.523, 0.962, 14.928], [0.0, 3.606, 14.927], [-1.523, 0.962, 14.928], [0.0, 1.852, 16.38], [-3.189, 1.852, 16.315], [3.189, 1.852, 16.315], [0.0, 0.015, 17.651], [1.582, 2.772, 17.652], [-1.582, 2.772, 17.652], [0.0, 3.701, 18.96], [1.598, 0.928, 18.968], [-1.598, 0.928, 18.968], [0.0, 1.87, 20.324], [-3.197, 1.851, 20.314], [3.197, 1.851, 20.314]]}}], "notes_on_the_results": {"known_limit": "This design's search didn't favour stoichiometric faces.", "notes": ["the chemical potentials given are in the middle of the range that the two crystals allow; the search could add or remove atoms at those, as if from a reservoir, and the interface energy includes what that gained; had the two crystals been their only source, with pure elements left over, the same cells would give about 0.8 J/m², or less if those elements reacted in turn", "at electron barriers under 0.29 eV the Fermi level is inside r²SCAN's own conduction band, whose electrons may hold the barrier up"]}, "run_times": ["structure search with the learned potential PET-MAD, 2 runs (83 to 192 atoms): 350 to 715 s each on 16 vCPUs (AMD EPYC).", "r²SCAN relaxation in our DFT code (83 atoms): 247 s on 16 vCPUs (Intel Xeon).", "r²SCAN single point in our DFT code (83 atoms): 204 s on 16 vCPUs (AMD EPYC)."]}